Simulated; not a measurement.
{"formula": "Ca2Mg3Pt2Sn", "space_group": "Cm", "property": "plasma frequency and Fermi velocity", "method": {"name": "r²SCAN", "program": "The DFT code and BoltzTraP2 26.3.1", "known_error": "In our tests on 28 metals, its plasma frequencies missed the measured ones by 13% in the median and were mostly too high, most of all in the magnets Fe and FeSn, at 1.7 and 2.6 times the measured."}, "notes": ["BoltzTraP2 interpolated the bands from 2249 irreducible k-points. The sums over the Fermi surface are at 300 K, without spin–orbit coupling. The plasma frequency is Drude's, unscreened. All electrons are taken to have one mean free path λ, which isn't calculated. Correlations that make electrons heavier are left out."], "structure": {"cell": {"a": 10.384, "b": 4.328, "c": 8.018, "beta": 90.78}, "sites": [["Ca", "2a", 0, 0, 0], ["Ca", "2a", 0.1193, 0, 0.5056], ["Mg", "2a", 0.3941, 0, 0.3115], ["Mg", "2a", 0.7162, 0, 0.8102], ["Mg", "2a", 0.7184, 0, 0.1948], ["Pt", "2a", 0.2845, 0, 0.0003], ["Pt", "2a", 0.8332, 0, 0.505], ["Sn", "2a", 0.414, 0, 0.699]], "relaxed_in": "r²SCAN", "starting_structure": "a calculated one from the Open Quantum Materials Database"}, "values": {"plasma_frequency_eV": 3.54, "rms_fermi_velocity_1e5_m_per_s": 5.13, "resistivity_times_mean_free_path_1e-16_ohm_m2": 21.5, "lowest_plasma_frequency_eV": 2.17, "highest_plasma_frequency_eV": 4.47, "resistivity_times_mean_free_path_along_best_axis_1e-16_ohm_m2": 12.8, "resistivity_times_mean_free_path_along_worst_axis_1e-16_ohm_m2": 50.7}, "ground_state": {"method": "r²SCAN", "program": "dft", "energy_above_hull_meV_per_atom": 53, "magnetic_order": "none"}, "notes_on_the_results": {"notes": ["The plasma frequency is 4.47 eV along b, 3.59 at 6° from c and 2.17 at 6° from the normal to the bc plane, with a root mean square of 3.54. On their own k-mesh, these sums have 0.41 states per eV and atom at the Fermi level.", "The resistivity times λ is 12.8 × 10⁻¹⁶ Ω m² along b, 24.0 at 6° from c and 50.7 at 6° from the normal to the bc plane, with a harmonic mean of 21.5."]}, "run_times": {"this_property": ["r²SCAN single point with band energies, 8 runs (8 atoms, 240 k-points): from 15 s (bands at 124 k-points) to 37 s (bands at 1,125 k-points) on 16 vCPUs (AMD EPYC), summing to 3.1 min.", "BoltzTraP2, band interpolation and Boltzmann transport, 4 runs (8 atoms, 5 bands): from 6 s (124 irreducible k-points) to 24 s (2,249 irreducible k-points) on 4 vCPUs (AMD EPYC), summing to 47 s.", "Together these used 54 vCPU-minutes."]}}